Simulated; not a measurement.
{"formula": "Ni2ZrAl", "space_group": "Fm-3m", "property": "relaxed structure and ground state", "method": {"name": "r²SCAN", "program": "ABINIT 10.8.3", "in_general": "The crystal is relaxed with density functional theory in ABINIT, a plane-wave PAW code, using r²SCAN, a meta-GGA functional, with spin. DFT starts from a learned potential's guess (PET-MAD or PET-OMat) where that lies near the starting structure, and from the starting structure too where the guess goes far. A few collinear magnetic orders are tried wherever a moment survives, and the relaxation keeps the starting symmetry unless such an order lowers it. All this is at 0 K, for perfectly ordered crystals, without zero-point energy, spin–orbit coupling, a Hubbard U or long-range dispersion forces. ABINIT's PAW files are the JTH set, which was made with PBE."}, "values": {"volume_Å3_per_atom": 14.11, "density_g_per_cm3": 6.93, "formation_energy_eV_per_atom": -0.613, "band_gap_eV": 0.0, "magnetic_order": "none"}, "structure": {"cell": {"a": 6.089}, "sites": [["Ni", "8c", 0.25, 0.25, 0.25], ["Zr", "4a", 0, 0, 0], ["Al", "4b", 0.5, 0.5, 0.5]], "relaxed_in": "r²SCAN", "starting_structure": "a calculated one from the Materials Project", "before_relaxation": {"space_group": "Fm-3m", "cell": {"a": 6.08}, "sites": [["Ni", "8c", 0.25, 0.25, 0.25], ["Zr", "4a", 0, 0, 0], ["Al", "4b", 0.5, 0.5, 0.5]]}}, "notes_on_the_results": {"notes": ["Relaxed Ni₂ZrAl: space group Fm-3m, 4 atoms in the primitive cell, 14.11 Å³ per atom, 6.93 g/cm³", "Neighbours: Ni has 4 Al at 2.64 Å, 4 Zr at 2.64 Å and 6 Ni at 3.04 Å. Zr has 8 Ni at 2.64 Å and 6 Al at 3.04 Å. Al has 8 Ni at 2.64 Å and 6 Zr at 3.04 Å.", "Formation energy: −0.613 eV per atom, from ferromagnetic fcc Ni (space group Fm-3m), ω-Zr (space group P6/mmm, lower in r²SCAN than its usual form) and fcc Al (space group Fm-3m).", "Magnetism: no moments. No lower state came from starting with parallel or opposed spins.", "Band gap (r²SCAN): none, so it is a metal. The density of states at the Fermi level, averaged over about 0.1 eV, is 0.79 per eV per atom."]}, "run_times": {"this_calculation": ["ABINIT, r²SCAN single point, 16 runs (light settings): from 31 s (4 atoms, 432 k-points) to 22 min (8 atoms, 256 k-points, spin-polarised) on 16 vCPUs, summing to 93 min.", "The learned potential PET-OMat, finite-difference Hessian to precondition DFT's relaxation, 2 runs (4 atoms): 8 to 11 s each on 4 vCPUs (Intel Xeon).", "ABINIT, r²SCAN relaxation, 2 runs (4 atoms, 2 steps): 86 s (7×7×7 k-mesh) and 4.9 min (2,000 k-points) on 16 vCPUs (AMD EPYC).", "ABINIT, r²SCAN single point with band energies (4 atoms, 9×9×9 k-mesh, bands at 72 k-points): 4.7 min on 16 vCPUs (AMD EPYC).", "Together these used 28 vCPU-hours."]}}